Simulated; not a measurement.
{"formula": "InP3O9", "space_group": "Cc", "property": "Bader charges", "method": {"name": "r²SCAN, with Bader's analysis of the density", "program": "our DFT code", "known_error": "In our tests on over 100 crystals, our DFT code's and VASP's mean charges of an element differed by 0.01 e in the median, and by about 0.3 e at most, in perchlorates, where our DFT code's match a calculation with all the electrons."}, "notes": ["Sites are numbered by element in the order of the structure's list, and are given only where an element's atoms differ by 0.05 e or more.", "A Bader charge is not an oxidation state: in a salt it's usually smaller, and in an alloy it also counts how the atoms share the space.", "Our own script averages the atoms' charges, and gives any maximum of the density on a bond between two like atoms of a non-metal or metalloid to those atoms.", "The remaining notes are on the crystal's structure and ground state.", "The gap in r²SCAN is typically 20 to 30% too narrow, by our tests."], "values": {"mean_charges_e": {"In": 2.19, "P": 3.9, "O": -1.54}, "charges_of_unlike_sites_e": {"O1": -1.51, "O2": -1.51, "O3": -1.51, "O4": -1.51, "O5": -1.51, "O6": -1.52, "O7": -1.51, "O8": -1.52, "O9": -1.52, "O10": -1.61, "O11": -1.6, "O12": -1.61, "O13": -1.6, "O14": -1.61, "O15": -1.6, "O16": -1.6, "O17": -1.6, "O18": -1.61, "O19": -1.52, "O20": -1.52, "O21": -1.51, "O22": -1.52, "O23": -1.52, "O24": -1.51, "O25": -1.51, "O26": -1.51, "O27": -1.51}, "mean_basin_volumes_Å3": {"In": 11.2, "P": 2.8, "O": 16.6}}, "structure": {"cell": {"a": 13.593, "b": 19.693, "c": 9.702, "beta": 127.11}, "sites": [["In", "4a", 0, 0.0778, 0], ["In", "4a", 0.0021, 0.4098, 0.0008], ["In", "4a", 0.4817, 0.257, 0.9643], ["P", "4a", 0.1365, 0.1942, 0.3074], ["P", "4a", 0.1373, 0.1367, 0.8175], ["P", "4a", 0.1469, 0.4724, 0.8344], ["P", "4a", 0.2246, 0.3595, 0.7051], ["P", "4a", 0.2523, 0.3091, 0.2565], ["P", "4a", 0.2648, 0.0254, 0.7778], ["P", "4a", 0.3433, 0.1378, 0.6526], ["P", "4a", 0.3475, 0.1992, 0.1485], ["P", "4a", 0.3547, 0.4695, 0.6695], ["O", "4a", 0.0282, 0.2155, 0.2989], ["O", "4a", 0.0413, 0.107, 0.8282], ["O", "4a", 0.0508, 0.4641, 0.8615], ["O", "4a", 0.0944, 0.167, 0.6495], ["O", "4a", 0.1088, 0.1622, 0.1481], ["O", "4a", 0.1313, 0.471, 0.2215], ["O", "4a", 0.132, 0.329, 0.0912], ["O", "4a", 0.1328, 0.3116, 0.5696], ["O", "4a", 0.147, 0.0044, 0.1285], ["O", "4a", 0.1567, 0.4023, 0.7638], ["O", "4a", 0.2159, 0.1919, 0.9655], ["O", "4a", 0.217, 0.143, 0.4634], ["O", "4a", 0.2303, 0.2555, 0.36], ["O", "4a", 0.2409, 0.0817, 0.8727], ["O", "4a", 0.2528, 0.4122, 0.6074], ["O", "4a", 0.2797, 0.4766, 0.0174], ["O", "4a", 0.3281, 0.065, 0.7071], ["O", "4a", 0.3307, 0.2695, 0.2106], ["O", "4a", 0.3344, 0.3625, 0.3815], ["O", "4a", 0.3417, 0.3329, 0.8631], ["O", "4a", 0.3471, 0.1905, 0.7659], ["O", "4a", 0.3599, 0.0193, 0.4206], ["O", "4a", 0.367, 0.1439, 0.2671], ["O", "4a", 0.3852, 0.4991, 0.8325], ["O", "4a", 0.4458, 0.2096, 0.1265], ["O", "4a", 0.4491, 0.1362, 0.6447], ["O", "4a", 0.4613, 0.4444, 0.6776]], "relaxed_in": "r²SCAN", "starting_structure": "a calculated one from the Materials Project"}, "ground_state": {"method": "r²SCAN", "program": "our DFT code", "energy_above_hull_meV_per_atom": 0, "magnetic_order": "none"}, "notes_on_the_results": {"notes": ["The basins leave out 2% of the cell, where the density is under 0.001 electrons per bohr³."]}, "run_times": {"this_property": ["Our DFT code, r²SCAN single point with Bader charges (78 atoms, 40 k-points): 1.8 min on 16 vCPUs (AMD EPYC)."]}}